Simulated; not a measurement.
{"formula": "RhIrPt2", "space_group": "R3m", "property": "optical response and colour of a metal", "method": {"name": "r²SCAN", "program": "dft", "known_error": "In our tests on 21 metals, its reflectance near 633 nm missed the measured one by 4 percentage points in the median, but by 19 to 28 in copper, TiN and AuAl₂, and in an earlier test by 38 in VN."}, "notes": ["The spectrum is that of independent particles, without local fields or spin–orbit coupling. The free electrons' damping isn't calculated, but taken as 0.1 eV. The transitions between bands are smeared by 0.1 eV, and their lifetimes, which would smooth peaks and dips, are left out.", "A reflectance is a flat surface's at normal incidence, and the colour is that of its mirror reflection in daylight. They and ε are means over polarisations. The film is free-standing and has that mean ε, and the sunlight is AM1.5G. The sphere is far smaller than the wavelength, and a value for a range is a mean over photon energy.", "The lowest plasmon is taken as the first energy at which ε₁ rises through zero with an ε₂ under 2, or under 5 if that zero is sharp."], "structure": {"cell": {"a": 2.744, "c": 26.952}, "sites": [["Rh", "3a", 0, 0, 0], ["Ir", "3a", 0, 0, 0.255], ["Pt", "3a", 0, 0, 0.5044], ["Pt", "3a", 0, 0, 0.7504]], "relaxed_in": "r²SCAN", "starting_structure": "a calculated one from the Alexandria database"}, "values": {"unscreened_plasma_energy_of_free_electrons_eV": 7.6, "least_unscreened_plasma_energy_over_polarisations_eV": 6.63, "polarisation_of_plasmon_and_onset": "across c", "lowest_plasmon_eV": null, "interband_onset_eV": null, "reflectance_percent": {"450 nm": 75, "550 nm": 78, "633 nm": 78, "650 nm": 79}, "permittivity_at_633_nm": {"ε1": -28, "ε2": 29}, "interband_ε2": {"0.5 eV": 200, "0.75 eV": 125, "1 eV": 76, "1.25 eV": 46, "1.5 eV": 33, "2 eV": 28, "3 eV": 14, "5 eV": 4.3}, "plasmonic_quality_−ε1/ε2_at_633_nm": 0.96, "colour_CIELAB": {"L*": 91, "a*": -1, "b*": 2, "C*": 3}, "sunlight_absorbed_by_an_opaque_piece_percent": 18, "daylight_through_a_10_nm_film_percent": 12, "width_of_hyperbolic_range_eV": 0.0, "absorption_of_a_small_sphere_in_water_um2_per_um3": {"400 to 700 nm": 8.2, "700 to 1350 nm": 1.5}, "mean_interband_ε2_from_800_to_2500_nm": 88}, "ground_state": {"method": "r²SCAN", "program": "dft", "energy_above_hull_meV_per_atom": 27, "magnetic_order": "none"}, "notes_on_the_results": {"notes": ["The free electrons' plasma energy is 7.60 eV (8.0 across c and 6.6 along c). The plasmon is given for light polarised across c, where the crystal conducts best. That polarisation's ε₁ first rises through zero at 7.14 eV, but with an ε₂ of 3.2 that is too damped to count as a plasmon. With such a loss a zero counts only if its width is under a fifth of its energy, and this one's width is 5.30 eV. That polarisation has no plasmon up to 24 eV.", "For light polarised across c, the ε₂ of the transitions between bands is already over 1 at 0.3 eV, the lowest energy that is looked at, so no onset is given.", "At 633 nm, depending on the polarisation, it reflects 78% across c and 80% along c, a contrast of 2 points.", "The absorption of a small sphere of it in water has no strong, clear peak between 0.5 and 5 eV, but rises to 104 μm² per μm³ by 5 eV. The sphere's plasmon needs ε₁ near −3.5 and a small ε₂.", "From 7.67 eV to 7.78 eV, ε₁ is negative for one polarisation and positive for another, and that is the widest of several such stretches. But to count as hyperbolic it has to be larger in size than ε₂ in both, and no such range is 0.05 eV wide. Within that stretch it comes nearest at 7.72 eV, where ε is 0.42 + 3.6i across c and −0.04 + 3.3i along c."]}, "run_times": {"this_property": ["r²SCAN single point with independent-particle optics (4 atoms, 1,024 k-points, 77 bands, k·p interpolation between the k-points): 69 s on 4 vCPUs (AMD EPYC)."]}}